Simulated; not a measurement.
{"formula": "LaBO3", "space_group": "P2_1/m", "property": "point defect", "of": {"defect": "interstitial H"}, "method": {"name": "HSE06 supercell at one k-point, with the atoms held where r²SCAN left them after a search in PBEsol, and corrected for its size", "program": "VASP 6.6.1, with our DFT code for the band gap and the permittivities, and pydefect 0.10.1 for the correction", "known_error": "Hydrogen's levels were 0.09 eV from measured ones on average in eight semiconductors, though in wide gaps it came out deep where a shallow state is also seen."}, "notes": ["Charges from +1 to −1 were calculated, in a supercell of 60 atoms whose images lie 10.0 Å apart. There, at one mean-value k-point, away from Γ, VASP relaxed twelve defect structures with PBEsol, and then, with r²SCAN, the best at each charge that the defect held. A relaxation stops, often at its first step in the second functional, once it is predicted to gain under 4 meV more in the first or 8 meV in the second, and that gain is counted. One that runs out of steps may have up to 50 meV left. The size correction (after Kumagai and Oba) uses a static permittivity of 11.9 to 17.5 by axis.", "Only its likeliest places were calculated, so a lower one may have been missed. Only the nearest neighbours are listed, so longer bonds may be left out.", "The remaining notes are on the crystal's structure and ground state.", "A real form can lie above another if it is made at high pressure or temperature. DFT can also misrank two forms, as r²SCAN puts rutile above anatase, and hcp Co above bcc.", "The gap in r²SCAN is typically 20 to 30% too narrow, by our tests."], "caution": "Some of these results are doubtful; see the notes after them.", "values": {"host_band_gap_eV": 6.25, "stable_charges": [1, -1], "transition_levels": [{"charges": "+1/-1", "above_valence_band_eV": 3.42, "below_conduction_band_eV": 2.83}]}, "structure": {"cell": {"a": 4.188, "b": 5.09, "c": 6.339, "beta": 107.87}, "sites": [["La", "2e", 0.12, 0.25, 0.2756], ["B", "2e", 0.4974, 0.25, 0.753], ["O", "2e", 0.8264, 0.25, 0.8836], ["O", "4f", 0.3421, 0.0173, 0.6721]], "relaxed_in": "r²SCAN", "starting_structure": "a measured one from the Crystallography Open Database"}, "ground_state": {"method": "r²SCAN", "program": "our DFT code", "energy_above_hull_meV_per_atom": 16, "magnetic_order": "none"}, "notes_on_the_results": {"notes": ["VASP then ran HSE06 on three of the defect's structures and on the perfect cell, with the atoms held. Those are the states that were stable in r²SCAN or might become so, and the hybrid hasn't tested any other charge. The valence-band top is the perfect cell's highest level, moved by r²SCAN's step from its k-point to the true top, and the gap of 6.3 eV is HSE06's by our DFT code.", "As the Fermi level rises through the gap, the defect's charge goes from +1 to −1. (+1/−1) lies 3.42 eV above the valence-band top and 2.83 eV below the conduction-band bottom. It takes more than one electron at once (negative U), and there the charge 0 lies 1.72 eV higher.", "Counting from the valence-band top, the study from r²SCAN's energies, in the same gap, has (+1/−1) at 3.24 eV.", "At a charge of +1, it has 1 O at 1.02 Å, and one O atom has moved 0.9 Å towards it. At a charge of −1, it has 1 B at 1.26 Å.", "Much of the conduction-band bottom lies on La, whose 4f levels r²SCAN misplaces, so the defect's levels are less sure than usual.", "HSE06 often makes so wide a gap too narrow, by a few tenths of an eV or, in the widest, by over 2 eV, so levels may lie further from one edge or both than is given, and one just inside the true gap may be missed.", "The remaining notes are on the crystal's structure and ground state.", "The crystal lies 16 meV per atom above another structure of this formula, a measured one (COD 2208746) in space group Pnma."]}, "run_times": {"this_property": ["Our DFT code, r²SCAN single point (10 atoms, 72 k-points): 7 s on 4 vCPUs (AMD EPYC).", "Our DFT code, HSE06 single point with band energies (10 atoms, 40 k-points, bands at 3 k-points): 35 s on 16 vCPUs (AMD EPYC).", "Our DFT code, r²SCAN single point with band energies (10 atoms, 144 k-points, bands at 4 k-points): 9 s on 4 vCPUs (AMD EPYC).", "Our DFT code, r²SCAN DFPT Γ-point phonons, permittivity and Born charges with their ground state (10 atoms, 72 k-points, further k-points of its own for the field's response): 13 s on 16 vCPUs (AMD EPYC).", "pydefect, finite-size charge corrections, 14 runs: 2 to 3 s each on 4 vCPUs (AMD EPYC), summing to 40 s.", "Its runs, timed or not, include those on the perfect crystal, and the semilocal search for the defect's structures."]}}